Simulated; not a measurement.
{"formula": "PbZrO3", "space_group": "Pbam", "property": "a dopant's or impurity's charge states, levels and formation energy", "of": {"defect": "Au on Zr's site"}, "series": ["Guests on Zr's site in PbZrO3 (Pbam)", "Au on Zr's site in different crystals"], "results": {"r²SCAN": {"method": {"name": "r²SCAN supercell at one k-point, searched from several starting structures in PBEsol, corrected for its size, and set against HSE06's band edges, with the energies of the states that are stable or nearly so from a larger supercell of 160 atoms", "program": "VASP 6.6.1 for the supercells and the alignment of the band edges, and our DFT code for the host's permittivities, gap in HSE06 and competing phases, with our own scripts for the search, the relaxations and the size correction", "known_error": "As it's run here, against 33 measured levels of 4d and 5d metals on a site (21 in Si or Ge), this method was 0.18 eV off on average, or 14% of the gap (35% at worst), and mostly too high, where guessing mid-gap is 26% off. Any that it didn't find in the gap (5) count as at its edge. That passed our mark. The tests of the method as it's run here weren't blind: the calculation, and our rules for which values count, were refined after results on those cases had been seen, though nothing was fitted to them. Formation energies were checked only for 8 interstitial 3d metals in Si, and were 0.43 eV (16%) from measured ones on average, and mostly too low.", "formation_energies": "They are VASP's, all lowered by 0.11 eV, which is our DFT code's difference from it on single points at a charge of −3, each with its own elements. That is because VASP's PAW files here are lighter."}, "values": {"host_band_gap_in_HSE06_eV": 3.85, "stable_charges": [1, -1, -3], "further_charges_may_be_stable": true, "transition_levels": [{"charges": "+1/-1", "above_valence_band_eV": 1.21, "below_conduction_band_eV": 2.65}, {"charges": "-1/-3", "above_valence_band_eV": 1.34, "below_conduction_band_eV": 2.51}], "formation_energy_with_fermi_level_at_valence_band_top_eV": {"+1": 1.76, "0": 3.02, "-1": 4.18, "-2": 5.76, "-3": 6.87, "-4": 10.81}, "formation_energy_with_fermi_level_in_mid_gap_eV": null, "growth_for_these_energies": {"favours_the_defect": "most", "chemical_potentials_from_elements_at_0_K_eV": {"Au": 0.0, "Zr": -9.04}, "in_equilibrium_with": ["the phases into which the crystal would decompose, in its place", "elemental Au", "O₂ gas at 1000 K and 1 bar", "solid ZrO₂ from the Materials Project"]}, "capture_of_a_carrier": {"charge_before": -1, "captures": "electron", "zero_phonon_line_eV": 2.28, "relaxation_energy_eV": 1.65, "mean_phonon_energy_meV": null, "huang_rhys_factor": null, "classical_barrier_to_nonradiative_capture_eV": null, "emission_peak_if_radiative_eV": null, "emission_width_at_300_K_eV": null}}, "bader_charges": {"method": "Bader's partition of r²SCAN's density in our DFT code, on VASP's structures and spins, in units of e. They are usually much smaller than formal charges.", "by_the_cell's_charge": {"+1": {"guest": 1.72, "atom_that_it_replaces": 2.67, "nearest_neighbours": [{"element": "O", "count": 6, "mean_charge": -1.12, "in_the_perfect_crystal": -1.35}]}, "−1": {"guest": 1.21, "atom_that_it_replaces": 2.67, "nearest_neighbours": [{"element": "O", "count": 4, "mean_charge": -1.17, "in_the_perfect_crystal": -1.35}]}, "−3": {"guest": 0.43, "atom_that_it_replaces": 2.67, "nearest_neighbours": [{"element": "O", "count": 2, "mean_charge": -1.2, "in_the_perfect_crystal": -1.35}]}}}, "second_code": {"method": "Our DFT code repeated the stable states in r²SCAN as single points on VASP's structures and spins, with its own PAW files and its own energies of the elements. It then searched each for a lower electronic state, with the spin free and the atoms held. The structures, the band edges, any change in a larger supercell and any hydrogen-like estimate are taken from the first calculation, so those aren't checked.", "levels_above_valence_band": {"(+1/−1)": {"VASP_eV": 1.21, "dft_eV": 1.22, "difference_as_percent_of_the_gap": 0.3}, "(−1/−3)": {"VASP_eV": 1.34, "dft_eV": 1.33, "difference_as_percent_of_the_gap": -0.2}}, "search_by_charge": {"+1": "It found no state more than 0.05 eV lower.", "−1": "It found no state more than 0.05 eV lower.", "−3": "It found no state more than 0.05 eV lower."}}, "g0w0": {"method": "Our DFT code ran G₀W₀ from r²SCAN, without spin–orbit coupling, on the host's own cell, with a k-mesh of 3×2×2, and on the defect's closed shells, with the supercell's 80 sites and one k-point. A closed shell's quasiparticle gives the level with the atoms held, and our own code corrects that for the cell's size, taking its charge as a point. VASP's energy of the relaxation that follows is added where an electron leaves, and subtracted where one arrives. A level that takes several electrons at once is the mean of its steps. These levels weren't converged in the cell's size or checked against measurements, and a d or f level can depend strongly on the functional from which G₀W₀ starts.", "host's_gap_eV": 4.21, "levels": {"(+1/−1)": {"r²SCAN's_level_as_percent_of_HSE06's_gap": 31, "G₀W₀'s_level_above_its_valence_band_eV": 1.14, "as_percent_of_its_gap": 27, "steps": [{"from_charge": 1, "to_charge": 0, "G₀W₀'s_level_with_the_atoms_held_eV": 2.46, "r²SCAN's_relaxation_energy_eV": 1.17}, {"from_charge": -1, "to_charge": 0, "G₀W₀'s_level_with_the_atoms_held_eV": 0.09, "r²SCAN's_relaxation_energy_eV": 0.91, "change_in_a_larger_supercell_eV": -0.01}]}, "(−1/−3)": {"r²SCAN's_level_as_percent_of_HSE06's_gap": 35, "G₀W₀'s_level_above_its_valence_band_eV": 1.3, "as_percent_of_its_gap": 31, "steps": [{"from_charge": -1, "to_charge": -2, "G₀W₀'s_level_with_the_atoms_held_eV": 3.39, "r²SCAN's_relaxation_energy_eV": 1.65, "change_in_a_larger_supercell_eV": -0.16}, {"from_charge": -3, "to_charge": -2, "G₀W₀'s_level_with_the_atoms_held_eV": 0.52, "r²SCAN's_relaxation_energy_eV": 0.61, "change_in_a_larger_supercell_eV": -0.12}]}}}}, "HSE06": {"method": {"name": "HSE06 supercell at one k-point, with the atoms relaxed from where r²SCAN left them after a search in PBEsol, and corrected for its size, with r²SCAN's changes of energy in a larger supercell of 160 atoms", "program": "Our DFT code, after the semilocal runs in VASP 6.6.1, with our own scripts for the search, the relaxations and the size correction", "known_error": "As it's run here, against 33 measured levels of 4d and 5d metals on a site (21 in Si or Ge), this method was 0.12 eV off on average, or 10% of the gap (32% at worst), and mostly too high, where guessing mid-gap is 26% off. Any that it didn't find in the gap (6) count as at its edge. That passed our mark. The tests of the method as it's run here weren't blind: the calculation, and our rules for which values count, were refined after results on those cases had been seen, though nothing was fitted to them."}, "values": {"host_band_gap_eV": 3.93, "stable_charges": [1, -1, -3], "further_charges_may_be_stable": true, "transition_levels": [{"charges": "+1/-1", "above_valence_band_eV": 1.0, "below_conduction_band_eV": 2.93}, {"charges": "-1/-3", "above_valence_band_eV": 1.2, "below_conduction_band_eV": 2.72}]}}, "DD-RSH-CAM": {"method": {"name": "DD-RSH-CAM supercell at one k-point, with the atoms relaxed from where r²SCAN left them after a search in PBEsol, and corrected for its size, with r²SCAN's changes of energy in a larger supercell of 160 atoms", "program": "Our DFT code, after the semilocal runs in VASP 6.6.1, with our own scripts for the search, the relaxations and the size correction", "known_error": "As it's run here, against 31 measured levels of 4d and 5d metals on a site (21 in Si or Ge), this method was 0.17 eV off on average, or 13% of the gap (32% at worst), and mostly too high, where guessing mid-gap is 25% off. Any that it didn't find in the gap (6) count as at its edge. That passed our mark. It gave no value for 2 more. The tests of the method as it's run here weren't blind: the calculation, and our rules for which values count, were refined after results on those cases had been seen, though nothing was fitted to them."}, "values": {"stable_charges": null, "transition_levels": null}}}, "agreement": "The functionals r²SCAN and HSE06 agree that this defect can turn positive (a donor level) or negative (an acceptor level), and that it is stable at a charge of +1, −1 and −3. A level counts here however deep it is, and needn't dope the crystal. Further charges may be stable in each. The defect has no settled list of charges in DD-RSH-CAM. Of the levels that can be compared, (+1/−1) differs most: r²SCAN and HSE06 put it 31% and 25% of the way up their gaps, and differ by 6% of the gap. Levels that aren't settled in DD-RSH-CAM are left out of this comparison, and may differ more. These results aren't independent: the hybrids start from r²SCAN's structures and spins, or from each other's, and try no other charge, and r²SCAN takes HSE06's band edges.", "explaining_quantities": {"about": "These are for the first supercell, and the charges that came out stable, except those whose energy is only an estimate. Each functional relaxes from the last one's structure, and stops once it's predicted to gain under 8 meV more (16 in r²SCAN, after its first step), so distances may be a few hundredths of an Å off its own minimum, or still the last one's. One k-point can split bonds that should be equal, by as much as 6% for a soft centre in a narrow gap, and so a splitting of that size doesn't show a real distortion. A guest's move off its site may be false too. Orbitals are Kohn–Sham ones at the supercell's one k-point, which misses the band edges, and count from that functional's own valence-band top with no correction for the cell's charge, so they aren't transition levels. The nearest atoms needn't all be bonded.", "host_band_edges_on_r²SCAN's_structure_with_the_mean_potentials_aligned": {"r²SCAN": {"valence_band_top_eV": 0.0, "conduction_band_bottom_eV": 3.27}, "HSE06": {"valence_band_top_eV": -0.44, "conduction_band_bottom_eV": 3.41}}, "host_static_permittivity_in_r²SCAN_principal_values": [45.6, 101.4, 156.6], "r²SCAN": {"moments_and_shares": "within VASP's atomic spheres", "nearest_atoms_of_the_replaced_atom_Å": {"O": [2.05, 2.06, 2.1, 2.11, 2.16, 2.21]}, "by_charge": {"+1": {"nearest_atoms_Å": {"O": [2.01, 2.02, 2.02, 2.03, 2.03, 2.04]}, "guest_off_its_site_Å": 0.09, "largest_move_of_a_host_atom_Å": 0.15, "the_cell's_moment_μB": 0, "highest_filled_orbital": {"eV": -0.22, "percent_on_the_guest": 2}, "lowest_empty_orbital": {"eV": 1.39, "percent_on_the_guest": 42}}, "-1": {"nearest_atoms_Å": {"O": [2.02, 2.03, 2.04, 2.04, 2.54, 2.57]}, "guest_off_its_site_Å": 0.07, "largest_move_of_a_host_atom_Å": 0.66, "the_cell's_moment_μB": 0, "highest_filled_orbital": {"eV": 0.23, "percent_on_the_guest": 38}, "lowest_empty_orbital": {"eV": 2.21, "percent_on_the_guest": 48}}, "-3": {"nearest_atoms_Å": {"O": [2.01, 2.02, 2.68, 2.68], "Pb": [2.98, 2.99]}, "guest_off_its_site_Å": 1.1, "largest_move_of_a_host_atom_Å": 0.7, "the_cell's_moment_μB": 0, "highest_filled_orbital": {"eV": 0.53, "percent_on_the_guest": 40}, "lowest_empty_orbital": {"eV": 3.83, "percent_on_the_guest": 12}}}}, "HSE06": {"moments_and_shares": "Hirshfeld's and Voronoi's, in our DFT code", "nearest_atoms_of_the_replaced_atom_Å": {"O": [2.03, 2.05, 2.09, 2.11, 2.16, 2.22]}, "by_charge": {"+1": {"nearest_atoms_Å": {"O": [2.0, 2.0, 2.01, 2.01, 2.02, 2.02]}, "guest_off_its_site_Å": 0.1, "largest_move_of_a_host_atom_Å": 0.15, "the_cell's_moment_μB": 0, "highest_filled_orbital": {"eV": -0.31, "percent_on_the_guest": 1}, "lowest_empty_orbital": {"eV": 2.32, "percent_on_the_guest": 37}}, "-1": {"nearest_atoms_Å": {"O": [2.01, 2.02, 2.02, 2.02, 2.55, 2.57]}, "guest_off_its_site_Å": 0.09, "largest_move_of_a_host_atom_Å": 0.65, "the_cell's_moment_μB": 0, "highest_filled_orbital": {"eV": -0.11, "percent_on_the_guest": 21}, "lowest_empty_orbital": {"eV": 3.32, "percent_on_the_guest": 42}}, "-3": {"nearest_atoms_Å": {"O": [2.0, 2.01, 2.71, 2.72], "Pb": [2.99, 3.0]}, "guest_off_its_site_Å": 1.12, "largest_move_of_a_host_atom_Å": 0.69, "the_cell's_moment_μB": 0, "highest_filled_orbital": {"eV": 0.49, "percent_on_the_guest": 37}, "lowest_empty_orbital": {"eV": 4.5, "percent_on_the_guest": 3}}}}, "DD-RSH-CAM": {"moments_and_shares": "Hirshfeld's and Voronoi's, in our DFT code", "nearest_atoms_of_the_replaced_atom_Å": {"O": [2.01, 2.05, 2.09, 2.1, 2.13, 2.25]}, "by_charge": {"+1": {"is_settled": false, "nearest_atoms_Å": {"O": [1.96, 1.98, 1.98, 1.98, 1.99, 2.01]}, "guest_off_its_site_Å": 0.16, "largest_move_of_a_host_atom_Å": 0.52, "the_cell's_moment_μB": 0, "highest_filled_orbital": {"eV": -0.51, "percent_on_the_guest": 1}, "lowest_empty_orbital": {"eV": 3.19, "percent_on_the_guest": 37}}, "-1": {"is_settled": false, "nearest_atoms_Å": {"O": [1.99, 1.99, 1.99, 2.01, 2.53, 2.54]}, "guest_off_its_site_Å": 0.15, "largest_move_of_a_host_atom_Å": 0.61, "the_cell's_moment_μB": 0, "highest_filled_orbital": {"eV": -0.35, "percent_on_the_guest": 7}, "lowest_empty_orbital": {"eV": 4.04, "percent_on_the_guest": 42}}, "-3": {"is_settled": false, "nearest_atoms_Å": {"O": [2.0, 2.01, 2.73, 2.75], "Pb": [3.04, 3.05]}, "guest_off_its_site_Å": 1.13, "largest_move_of_a_host_atom_Å": 0.69, "the_cell's_moment_μB": 0, "highest_filled_orbital": {"eV": 0.41, "percent_on_the_guest": 39}, "lowest_empty_orbital": {"eV": 4.99, "percent_on_the_guest": 2}}, "-4": {"is_settled": false, "nearest_atoms_Å": {"O": [2.18, 2.18, 2.7, 2.83], "Pb": [2.76, 3.05]}, "guest_off_its_site_Å": 1.29, "largest_move_of_a_host_atom_Å": 1.08, "the_cell's_moment_μB": 1, "moment_on_the_guest_μB": 0.26, "highest_filled_orbital": {"eV": 2.98, "percent_on_the_guest": 26}, "lowest_empty_orbital": {"eV": 4.6, "percent_on_the_guest": 20}}}}}, "structure": {"host": {"relaxed_in": "r²SCAN", "relaxed_by": "our DFT code", "cell": {"a": 5.916, "b": 11.826, "c": 8.22}, "sites": [["Pb", "4g", 0.2027, 0.1301, 0], ["Pb", "4h", 0.1936, 0.1242, 0.5], ["Zr", "8i", 0.2397, 0.3762, 0.2504], ["O", "4e", 0, 0, 0.2963], ["O", "4f", 0, 0.5, 0.2687], ["O", "4g", 0.1987, 0.9032, 0], ["O", "4h", 0.2235, 0.8446, 0.5], ["O", "8i", 0.0328, 0.2382, 0.2205]], "starting_structure": "a measured one from the Crystallography Open Database"}, "defect_in_r²SCAN": {"supercell_vectors_Å": [[-5.916, 0.0, 8.22], [5.916, 0.0, 8.22], [0.0, 11.826, 0.0]], "the_16_nearest_atoms_from_the_guest_by_charge_Å": {"+1": [["O", -0.01, -0.35, 1.98], ["O", -1.31, -1.51, -0.32], ["O", 1.37, 1.44, 0.37], ["O", 0.22, 0.33, -1.99], ["O", 1.54, -1.31, -0.19], ["O", -1.48, 1.39, 0.13], ["Pb", 2.62, 0.02, 2.1], ["Pb", 2.67, -0.01, -2.09], ["Pb", -0.28, -2.85, -2.04], ["Pb", 0.26, 2.92, 2.05], ["Pb", -0.36, -2.94, 2.02], ["Pb", 0.23, 3.0, -2.05], ["Pb", -3.2, -0.08, -2.01], ["Pb", -3.26, 0.0, 2.01], ["Zr", -2.91, 2.9, -0.01], ["Zr", -0.08, 0.02, 4.12]], "-1": [["O", -1.19, -1.63, -0.22], ["O", 0.29, 0.27, -1.99], ["O", -0.06, -0.25, 2.02], ["O", 1.3, 1.54, 0.34], ["O", 2.21, -1.23, -0.18], ["O", -1.69, 1.8, 0.71], ["Pb", 2.79, -0.03, 1.75], ["Pb", 0.08, 2.79, 1.99], ["Pb", 2.73, 0.0, -2.08], ["Pb", -0.24, -2.8, -2.05], ["Pb", -0.31, -2.91, 1.94], ["Pb", 0.24, 2.94, -1.97], ["Pb", -2.98, 0.23, 1.91], ["Pb", -3.19, 0.01, -2.16], ["Zr", -0.03, 0.03, 4.08], ["Zr", -0.03, 0.02, -4.13]], "-3": [["O", -0.02, 2.01, 0.07], ["O", -0.01, -2.02, -0.09], ["O", 1.51, 0.37, -2.18], ["O", 1.38, -0.53, 2.23], ["Pb", -2.1, -0.1, -2.11], ["Pb", -2.1, -0.09, 2.13], ["O", 2.76, 1.48, 0.33], ["O", 2.95, -1.5, -0.16], ["O", -3.09, -1.47, -0.27], ["O", -3.17, 1.34, 0.42], ["Zr", -1.85, 2.96, 0.02], ["Pb", 1.34, 2.69, -1.86], ["Pb", 0.93, -2.89, 1.88], ["Pb", 1.43, 2.78, 1.83], ["Zr", -1.88, -3.1, 0.03], ["Pb", 0.93, -2.96, -2.03]]}}}, "notes": {"on all the methods": ["The perfect crystal gains by a distortion that a defect or a carrier set off in another calculation, so it is probably unstable at 0 K. These numbers count from the undistorted form, and a state whose cell has taken up that distortion comes out too low.", "Charges from +1 to −4 were calculated, in a supercell of 80 atoms whose images lie 10.1 Å apart. There, at one mean-value k-point, away from Γ, VASP relaxed 141 defect structures with PBEsol, and then, with r²SCAN, the best at each charge that the defect held. A relaxation stops, often at its first step in the second functional, once it is predicted to gain under 4 meV more in the first or 8 meV in the second (16 after its first step), and that gain is counted. One that runs out of steps may have up to 50 meV left. The size correction (after Kumagai and Oba) uses a static permittivity of 46 to 157 by axis. Of the structures in PBEsol, 64 began from random distortions, at charges of +1, 0, −1, −2, −3 and −4, and two of these came to no usable end. Where PBEsol left other forms near the best there, the lowest few were relaxed in r²SCAN too. Last, eleven in PBEsol began from the best structure of a nearby charge. That stage found no clearly lower state that is counted.", "Every value leaves out spin–orbit coupling, which in r²SCAN narrows the host's gap by 0.29 eV (9%). It is strong in the 5d shell of Au, so any level or spin that involves that shell is less sure.", "The host was relaxed with its symmetry kept. On a coarser k-mesh that both codes took, VASP's gap with the supercell's PAW files differs from our DFT code's in HSE06 by +0.016 eV (+0.4%), and in DD-RSH-CAM by +0.048 eV (+1.1%). The conduction-band bottom is set by our DFT code's gap, so depths below it from VASP's cells would change by as much against VASP's own.", "DD-RSH-CAM's share of exact exchange comes from the electronic permittivity in r²SCAN, and wasn't made self-consistent. Fitted to the screening in the random-phase approximation on r²SCAN's bands, its inverse range is 1.36 Å⁻¹.", "The search can still miss a lower structure. In 91 settled defects of a random sample, twelve further random starting structures at each charge that they held lowered the least energy at some Fermi level by over 0.1 eV in 11, in r²SCAN's first supercell. The median of those falls was 0.4 eV (17% of the gap), and the largest 1.9 eV. Counting unstable charges too, 27 of 424 states fell by over 0.1 eV. This record's values include no such further random structures.", "To scale any error here, 0.1 eV is 2.6% of this crystal's gap in HSE06. The tests and other runs of ours that the methods' notes cite mostly used earlier builds of the programs."], "on r²SCAN": ["Aligned by the mean electrostatic potential, HSE06's valence-band top lies 0.45 eV below r²SCAN's, and its conduction-band bottom 0.14 eV above r²SCAN's, whose gap is 3.27 eV with the supercell's settings. Unless it is said below, a deep level stays put while those edges move, so its depth changes by that edge's shift.", "With r²SCAN, VASP also relaxed the states that are stable or nearly so in a larger supercell, of 160 atoms whose images lie 14.4 Å apart, and corrected them likewise. That changed their energies by +0.10 eV at +1, +0.09 eV at 0, +0.08 eV at −1, −0.07 eV at −2, −0.19 eV at −3 and −0.26 eV at −4. The results include those changes, while the structures and the relaxation that follows a capture are the first cell's. Any other charge takes the change of the nearest one that was repeated. Counting from the valence-band top, the first cell alone gave (+1/−1) at 1.22 eV; (−1/−3) at 1.48 eV. A still larger cell might move (−1/−3) and the formation energy by up to as much again, either way.", "The level (+1/−1) takes more than one electron at once, but there the charge 0 lies 0.04 eV higher, so near that a negative U isn't shown. The level (−1/−3) takes more than one electron at once (negative U), and there the charge −2 lies 0.24 eV higher.", "At a charge of −1, it has 4 O at 2.03 Å, where Zr had 6 O at 2.04 to 2.21 Å (of which 2 O are now 2.54 to 2.57 Å away). At a charge of +1, it has 6 O at 2.03 Å, where Zr had 6 O at 2.04 to 2.21 Å. At a charge of −3, it has 2 O at 2.02 Å, where Zr had 6 O at 2.04 to 2.21 Å (of which 4 O are now 2.68 to 3.31 Å away), and lies 1.1 Å off the site.", "These energies put the crystal 34 meV per atom above its competing phases of other formulas, so it is taken as level with them, which narrows the chemical potentials' range or fixes them.", "At a charge of −1 the defect can capture an electron from the conduction-band bottom, which frees 2.28 eV. The atoms then move, by 18.7 amu^½ Å in mass-weighted distance, and give 1.65 eV to phonons, so the emission peaks at 0.62 eV. Of that relaxation, 0.27 eV is the correction for the cell's size, mostly for the ions' polarisation beyond it. The motion and its forces are only those within the cell. Any error in HSE06's gap passes into these energies. So this capture's relaxation probably includes a step from one well to another, which one pair of parabolas doesn't describe, and no phonon energy, Huang–Rhys factor, barrier or width is given. This capture is at the level (−1/−2), 1.58 eV above the valence-band top and 2.28 eV below the conduction-band bottom. That isn't among the levels above, since the state at a charge of −2 misses being stable by 0.24 eV where it comes nearest. In that state, with one unpaired electron and 43% of the atoms' spin on one Au, it has 4 O at 2.01 to 2.44 Å, where Zr had 6 O at 2.04 to 2.21 Å (of which 2 O are now 3.02 to 3.14 Å away), and lies 0.9 Å off the site. This isn't the light of a transition within Au's own d or f shells, which wasn't calculated. By these energies so much of what the capture frees goes to phonons that it would hardly give light, so its peak is only for information. In our tests of an earlier version of this method in GaN, emission peaks were 0.15 to 0.9 eV too low, or 4 to 26% of its gap.", "At a charge of +1 and −4 at least one starting structure didn't settle, or moved atoms too far out for this cell, and is left out. Where Au has a partly filled d or f shell, its levels are less sure, since r²SCAN misplaces such a shell. The search stops at a charge of −4, though the defect may have room for more electrons. So a level may be missing, and the formation energy too high where the Fermi level is high. Runs beyond it were made, but some didn't settle or moved atoms too far out for this cell.", "These numbers aren't settled, and are only for information. In mid-gap the formation energy came out at 1.08 eV.", "O₂ is taken as no richer than at 1000 K and 1 bar, and all else is at 0 K. With the Fermi level less than 1.57 eV below the conduction-band bottom its energy is below zero, so it would form until it had pushed the Fermi level back.", "In such a compound of Pb, HSE06's gap may be too wide as well as too narrow, and the levels' depths err with it. The edges' error also passes into the formation energies of charged states, and of those with a shallow or localised carrier.", "The chemical potentials rest on energies at 0 K in r²SCAN, by our DFT code, of the elements, the host and any competing phases, each relaxed within its symmetry and searched for lower magnetic states in small cells. Those phases were picked from lists of known and predicted crystals by earlier calculations and learned potentials' estimates, so one may have been missed. Unmeasured cells that seem to be only the host with a little of the guest weren't counted.", "Only the nearest neighbours are listed, so longer bonds may be left out."], "on HSE06": ["Our DFT code then relaxed the perfect cell and six of the defect's structures in HSE06, on the same lattice. The perfect cell's atoms moved by up to 0.05 Å, which gained 0.08 eV, and the defect's structures were given the same moves beforehand. The valence-band top and the gap of 3.92 eV are HSE06's by our DFT code for the crystal's own cell, whose atoms were relaxed likewise, but on a k-mesh and with its symmetry kept. That widened the gap by 0.07 eV.", "At each structure's end our DFT code searched for a lower electronic state, with the net spin free. The atoms were held in that search, so it can miss a state that is lower only once they have moved. For the states that count it found none more than 0.03 eV lower.", "With r²SCAN, VASP also relaxed the states that are stable or nearly so in a larger supercell, of 160 atoms whose images lie 14.4 Å apart, and corrected them likewise. That changed their energies by +0.10 eV at +1, +0.09 eV at 0, +0.08 eV at −1, −0.07 eV at −2, −0.19 eV at −3 and −0.26 eV at −4. HSE06 wasn't run in that cell, and its energies at those charges are given the same changes. A still larger cell might move a level by up to as much again, either way. Any other charge takes the change of the nearest one that was repeated.", "As the Fermi level rises through the gap, the defect's charge goes from +1 to −1, then −3. (+1/−1) lies 1.00 eV above the valence-band top and 2.93 eV below the conduction-band bottom. It takes more than one electron at once (negative U), and there the charge 0 lies 0.13 eV higher. (−1/−3) lies 1.20 eV above the valence-band top and 2.72 eV below the conduction-band bottom. It takes more than one electron at once (negative U), and there the charge −2 lies 0.25 eV higher.", "Counting from the valence-band top, the study from r²SCAN's energies, in HSE06's gap of 3.85 eV on r²SCAN's structure, has (+1/−1) at 1.21 eV; (−1/−3) at 1.34 eV.", "At a charge of −1, it has 4 O at 2.01 Å, where Zr had 6 O at 2.03 to 2.23 Å (of which 2 O are now 2.55 to 2.57 Å away). At a charge of +1, it has 6 O at 2.01 Å, where Zr had 6 O at 2.03 to 2.23 Å. At a charge of −3, it has 2 O at 2.01 Å, where Zr had 6 O at 2.03 to 2.23 Å (of which 4 O are now 2.71 to 3.35 Å away), and lies 1.1 Å off the site.", "The defect's own relaxation in HSE06 gained 0.04 eV at +1, 0.05 eV at 0, 0.07 eV at −1, 0.05 eV at −2, 0.06 eV at −3 and 0.07 eV at −4.", "The following capture's numbers are only for information, and aren't settled, since one of its two states isn't counted as stable. At a charge of −1 the defect can capture an electron from the conduction-band bottom, which frees 2.47 eV. The atoms then move, by 19.4 amu^½ Å in mass-weighted distance, and give 1.93 eV to phonons, so the emission peaks at 0.54 eV. Of that relaxation, 0.30 eV is the correction for the cell's size, mostly for the ions' polarisation beyond it. The motion and its forces are only those within the cell. Any error in HSE06's gap passes into these energies. So this capture's relaxation probably includes a step from one well to another, which one pair of parabolas doesn't describe, and no phonon energy, Huang–Rhys factor, barrier or width is given. This capture is at the level (−1/−2), 1.46 eV above the valence-band top and 2.47 eV below the conduction-band bottom. That isn't among the levels above, since the state at a charge of −2 misses being stable by 0.25 eV where it comes nearest. In that state, with one unpaired electron and 48% of the atoms' spin on one Au, it has 4 O at 2.00 to 2.43 Å, where Zr had 6 O at 2.03 to 2.23 Å (of which 2 O are now 3.03 to 3.15 Å away), and lies 0.9 Å off the site.", "At a charge of +1 and −4 at least one starting structure didn't settle, or moved atoms too far out for this cell, and is left out. Where Au has a partly filled d or f shell, its levels are less sure, since its starting structures and spins come from semilocal functionals, and a hybrid too can misplace such a shell. The search stops at a charge of −4, though the defect may have room for more electrons. So a level may be missing where the Fermi level is high. Runs beyond it were made, but some didn't settle or moved atoms too far out for this cell.", "In such a compound of Pb, HSE06's gap may be too wide as well as too narrow, and the levels' depths err with it.", "Only the nearest neighbours are listed, so longer bonds may be left out."], "on DD-RSH-CAM": ["Our DFT code then relaxed the perfect cell and six of the defect's structures in DD-RSH-CAM, on the same lattice. The perfect cell's atoms moved by up to 0.17 Å, which gained 0.35 eV, and the defect's structures were given the same moves beforehand. The valence-band top and the gap of 4.42 eV are DD-RSH-CAM's by our DFT code for the crystal's own cell, whose atoms were relaxed likewise, but on a k-mesh and with its symmetry kept. That widened the gap by 0.08 eV. DD-RSH-CAM's share of exact exchange falls from 100% at short range to 18% at long range, which is the inverse of the crystal's electronic permittivity, and is half way between at 0.4 Å. Where a band edge is made of d levels whose shell isn't full, DD-RSH-CAM's gap can be far too wide: by 1 to 3 eV in the monoxides from MnO to NiO (Liu et al., 2020, J. Phys.: Condens. Matter 32, 015502). In our tests it is 0.7 eV too wide in TiO₂, whose shell is empty, and in LiCoO₂, whose cobalt has no moment, it is 6.5 eV where HSE06 gives 4.2.", "At each structure's end our DFT code searched for a lower electronic state, with the net spin free. The atoms were held in that search, so it can miss a state that is lower only once they have moved. For the states that count it found none more than 0.03 eV lower.", "With r²SCAN, VASP also relaxed the states that are stable or nearly so in a larger supercell, of 160 atoms whose images lie 14.4 Å apart, and corrected them likewise. That changed their energies by +0.10 eV at +1, +0.09 eV at 0, +0.08 eV at −1, −0.07 eV at −2, −0.19 eV at −3 and −0.26 eV at −4. DD-RSH-CAM wasn't run in that cell, and its energies at those charges are given the same changes. A still larger cell might move a level by up to as much again, either way. Any other charge takes the change of the nearest one that was repeated.", "Its levels in DD-RSH-CAM aren't settled, since the perfect crystal itself gains 0.32 eV in that hybrid, on r²SCAN's lattice, by the distortion that the defect sets off.", "Counting from the valence-band top, the study from r²SCAN's energies, in HSE06's gap of 3.9 eV, has (+1/−1) at 1.21 eV; (−1/−3) at 1.34 eV. That puts (+1/−1) 2.64 eV and (−1/−3) 2.51 eV below HSE06's conduction-band bottom.", "These further numbers aren't settled. By DD-RSH-CAM's own states, at +1, 0, −1, −2, −3 and −4, (+1/−1) lies 1.13 eV above the valence-band top, (−1/−3) lies 1.44 eV above the valence-band top and (−3/−4) lies 0.16 eV below the conduction-band bottom."]}, "run_times": ["HSE06 single point, with a search for lower states, in our DFT code (80 atoms): 17 s on one H100.", "HSE06 relaxation, with a search for lower states, in our DFT code (80 atoms): 17 s on one H200.", "HSE06 band edges of the host in our DFT code (40 atoms): 43 s on 16 vCPUs (AMD EPYC).", "HSE06 relaxation of the host's own cell in our DFT code (40 atoms): 519 s on 8 vCPUs (Intel Xeon).", "HSE06 band edges of the host in our DFT code (40 atoms): 272 s on 8 vCPUs (Intel Xeon).", "HSE06 relaxation, with a search for lower states, in our DFT code, 6 runs (80 atoms): 941 to 4,172 s each on 8 vCPUs (AMD EPYC, Intel Xeon).", "DD-RSH-CAM single point, with a search for lower states, in our DFT code (80 atoms): 790 s on 8 vCPUs (AMD EPYC).", "DD-RSH-CAM relaxation, with a search for lower states, in our DFT code, 8 runs (80 atoms): 965 to 9,163 s each on 8 vCPUs (AMD EPYC, Intel Xeon).", "DD-RSH-CAM band edges of the host in our DFT code (40 atoms): 105 s on 16 vCPUs (AMD EPYC).", "DD-RSH-CAM relaxation of the host's own cell in our DFT code (40 atoms): 431 s on 8 vCPUs (AMD EPYC).", "DD-RSH-CAM band edges of the host in our DFT code (40 atoms): 444 s on 8 vCPUs (Intel Xeon).", "HSE06 single point, with a search for lower states, in our DFT code (80 atoms): 553 s on 8 vCPUs (AMD EPYC).", "HSE06 single point of a reference in our DFT code, 2 runs (1 to 2 atoms): 15 to 41 s each on 8 vCPUs (AMD EPYC).", "r²SCAN single point, with a search for lower states, in our DFT code, 4 runs (80 atoms): 66 to 94 s each on 8 vCPUs (AMD EPYC, Intel Xeon).", "r²SCAN single point of a reference in our DFT code, 2 runs (1 to 2 atoms): 7 to 8 s each on 8 vCPUs (AMD EPYC, Intel Xeon).", "G₀W₀ of the host in our DFT code (40 atoms): 79 s on 16 vCPUs (AMD EPYC).", "G₀W₀ of a doped supercell in our DFT code, 3 runs (80 atoms): 128 to 148 s each on 16 vCPUs (Intel Xeon)."]}